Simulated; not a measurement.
{"formula": "InNbO4", "space_group": "P2/c", "property": "point defect", "of": {"defect": "In on Nb's site"}, "method": {"name": "r²SCAN supercell at one k-point, searched from several starting structures in PBEsol, relaxed in VASP, given its energies by single points in our DFT code, corrected for its size, and set against HSE06's band edges, with VASP's changes of energy in a larger supercell of 240 atoms", "program": "VASP 6.6.1 for the supercells' structures, with our DFT code for their energies, our DFT code for the band edges and the permittivity, and pydefect 0.10.1 for the correction", "known_error": "This sort of defect wasn't checked systematically, but donors' levels deeper than 0.1 eV were 0.4 eV from measured ones on average, and anion vacancies' 0.6 eV, and localised holes were up to 0.8 eV too deep; formation energies were 0.5 eV off for Schottky and Frenkel pairs, nearly all in halides, and a like calculation of neutral oxygen vacancies was 0.8 eV off; those tests had no larger supercell. All those tests but the oxygen vacancies' had VASP's energies for the supercells, and not our DFT code's. The cells weren't relaxed again in our DFT code, which would usually change the energies only slightly. A capture's relaxation and emission peak are more sensitive to that."}, "notes": ["Charges from +4 to −2 were calculated, in a supercell of 96 atoms whose images lie 11.3 Å apart. There, at one mean-value k-point, away from Γ, VASP relaxed 63 defect structures with PBEsol, and then, with r²SCAN, the best at each charge that the defect held. A relaxation stops, often at its first step in the second functional, once it is predicted to gain under 4 meV more in the first or 8 meV in the second, and that gain is counted. One that runs out of steps may have up to 50 meV left. The size correction (after Kumagai and Oba) uses a static permittivity of 16 to 26 by axis.", "The remaining notes are on the crystal's structure and ground state.", "In a wide-gap oxide of Ti, V, Nb, Ta, Mo or W, the gap in r²SCAN is typically 0 to 15% below the measured edge of absorption, by our tests."], "caution": "Some of these results are doubtful; see the notes after them.", "structure": {"cell": {"a": 4.858, "b": 5.798, "c": 5.153, "beta": 91.02}, "sites": [["In", "2e", 0, 0.1811, 0.25], ["Nb", "2f", 0.5, 0.6782, 0.25], ["O", "4g", 0.2403, 0.1188, 0.5985], ["O", "4g", 0.2851, 0.3974, 0.0615]], "relaxed_in": "r²SCAN", "starting_structure": "a measured one from the Crystallography Open Database"}, "values": {"host_band_gap_eV": 4.8, "stable_charges": null, "transition_levels": [{"charges": "+4/+3", "above_valence_band_eV": 0.29, "below_conduction_band_eV": 4.51}, {"charges": "+3/+2", "above_valence_band_eV": 0.59, "below_conduction_band_eV": 4.22}, {"charges": "+2/-1", "above_valence_band_eV": null, "below_conduction_band_eV": null}, {"charges": "-1/-2", "above_valence_band_eV": 1.64, "below_conduction_band_eV": 3.17, "kind": "hole localised at the defect"}], "formation_energy_with_fermi_level_at_valence_band_top_eV": {"+4": 1.4, "+3": 1.69, "+2": 2.27, "+1": 3.45, "0": null, "-1": 5.12, "-2": 6.76}, "formation_energy_with_fermi_level_in_mid_gap_eV": 1.96, "growth_for_these_energies": {"favours_the_defect": "most", "chemical_potentials_from_elements_at_0_K_eV": {"In": -2.98, "Nb": -7.68}, "in_equilibrium_with": ["O₂ gas at 1000 K and 1 bar", "solid In₂O₃ from the Materials Project"]}, "opposite_growth": {"chemical_potentials_from_elements_at_0_K_eV": {"In": 0.0, "Nb": -1.88}, "in_equilibrium_with": ["elemental In", "solid Nb₁₂O₂₉ from the Materials Project"], "adds_to_formation_energy_eV": 2.83}, "unpaired_electrons": {"+4": 2, "+3": 1, "+2": null, "-1": 1, "-2": 0}, "capture_of_a_carrier": {"charge_before": -1, "captures": "electron", "zero_phonon_line_eV": 3.16, "relaxation_energy_eV": 0.98, "mean_phonon_energy_meV": 50, "huang_rhys_factor": 19.6, "classical_barrier_to_nonradiative_capture_eV": 1.23, "emission_peak_if_radiative_eV": 2.19, "emission_width_at_300_K_eV": 0.6}}, "ground_state": {"method": "r²SCAN", "program": "our DFT code", "energy_above_hull_meV_per_atom": 0, "magnetic_order": "none"}, "notes_on_the_results": {"notes": ["Aligned by the mean electrostatic potential, HSE06's valence-band top lies 0.73 eV below r²SCAN's, and its conduction-band bottom 0.35 eV above r²SCAN's, whose gap is 3.73 eV with the supercell's settings. Unless it is said below, a deep level stays put while those edges move, so its depth changes by that edge's shift.", "The formation energies and levels are from single points in our DFT code with r²SCAN, at the same k-point, on the structures that VASP relaxed: the perfect cell's and the defect's at charges of +4, +3, +2, +1, 0, −1 and −2, and also as the trapped hole distorts it. The elements' energies are our DFT code's too, as the chemical potentials are. The structures, the spins, the orbitals that decide which states count, the changes in the larger supercell and the relaxation that follows a capture are VASP's. So are r²SCAN's own gap and band edges above, and the energy by which the perfect crystal traps a carrier, which therefore compares only roughly with the energies here.", "With r²SCAN, VASP also relaxed the states that are stable or nearly so in a larger supercell, of 240 atoms whose images lie 15.5 Å apart, and corrected them likewise. That changed their energies by −0.04 eV at +4, +0.01 eV at +3, −0.21 eV at +2, −0.19 eV at +1, −0.02 eV at 0, 0.00 eV at −1 with the hole trapped and −0.01 eV at −2. The results include those changes, while the structures, the relaxation that follows a capture and any other state's energy are the first cell's. A still larger cell might move (+3/+2) by up to as much again, either way.", "The level (+2/−1) isn't settled, since if the localised hole comes out too deep, it comes out too near the valence band. At the level (−1/−2) the hole is localised on a single O (one with 3 In neighbours). Its energy is taken from the orbital that it empties, in the distorted cell with that orbital filled, since r²SCAN would spread it out, and moves with the valence-band top from r²SCAN to HSE06.", "At a charge of −2, it has 6 O at 2.06 to 2.26 Å, where Nb had 6 O at 1.88 to 2.16 Å. At a charge of +2, it has 4 O at 1.96 to 2.15 Å, where Nb had 6 O at 1.88 to 2.16 Å (of which 2 O are now 2.40 to 2.51 Å away), and lies 0.7 Å off the site, and one O atom has moved 1.7 Å off its site, and two O have formed a bond of 1.44 Å. At a charge of +3, with one unpaired electron and 67% of the atoms' spin on three O, it has 5 O at 2.03 to 2.21 Å, where Nb had 6 O at 1.88 to 2.16 Å (of which 1 O is now 2.49 Å away), and lies 0.5 Å off the site, and one O atom has moved 1.7 Å off its site, and two O have formed a bond of 1.38 Å. At a charge of +4, with two unpaired electrons and 68% of the atoms' spin on three O, it has 4 O at 2.01 to 2.11 Å, where Nb had 6 O at 1.88 to 2.16 Å (of which 2 O are now 2.48 to 2.52 Å away), and lies 0.3 Å off the site, and one O atom has moved 1.8 Å off its site, and two O have formed a bond of 1.42 Å. At a charge of −1 the defect has the localised hole. 82% of its orbital is on one O. The O's 3 bonds to In, of 2.06 to 2.10 Å, lengthen by between 0.09 and 0.12 Å. The O moves 0.21 Å relative to those neighbours.", "At a charge of −1 the defect can capture an electron from the conduction-band bottom, which frees 3.16 eV. The atoms then move, by 3.2 amu^½ Å in mass-weighted distance, and give 0.98 eV to phonons, so the emission peaks at 2.19 eV. Of that relaxation, 0.30 eV is the correction for the cell's size, mostly for the ions' polarisation beyond it. The motion and its forces are only those within the cell. By the forces that set off that motion, the phonons' mean energy is 50 meV, and so the Huang–Rhys factor is 20. That makes the band 0.52 eV wide at half its height in the cold, and 0.60 eV at 300 K. The two states' parabolas cross 1.2 eV up, which is the classical barrier to capture without light. Any error in HSE06's gap passes into these energies. Stiff modes rule the phonons' mean energy, so the Huang–Rhys factor is a lower bound. The electron is taken from its band's edge, though by this method it first traps itself in this crystal, by 0.21 eV, which would lower the zero-phonon line by as much. In our tests in GaN, this method's emission peaks were 0.15 to 0.9 eV too low.", "The spin isn't settled, since in the first supercell, with four unpaired electrons the charge of +2 lies only about 0.02 eV higher than with none. That near the valence-band top, and at so high a charge, (+4/+3) may not lie in the gap at all, given the error of the correction for the cell's size.", "By this method a hole also traps itself in the perfect crystal, by 0.57 eV, so no more than the rest of its depth binds it to the defect.", "O₂ is taken as no richer than at 1000 K and 1 bar, and all else is at 0 K. With the Fermi level near enough to the conduction-band bottom its energy is below zero, so it would form until it had pushed the Fermi level back.", "The size correction reaches 1.7 eV in the first supercell, so the energy at a charge of +4 is less sure. The level (+4/+3) lies inside r²SCAN's own valence band, and would leave the gap if it moved with that edge to HSE06's. The level (+3/+2) lies inside r²SCAN's own valence band, and would leave the gap if it moved with that edge to HSE06's. By this method, the last hole at a charge of +4 and +3 is bound hardly more deeply, if at all, than one that traps itself in the perfect crystal, which gains 0.57 eV with its self-interaction avoided. So it may belong or pass to the host, and those charges may not be stable. Each charge's spin was chosen at a k-point that splits degenerate levels, and in PBEsol unless another came close there, so a higher one may be the true one. This In has no valence electron left to give once the defect's charge is −2, so at +2 the further holes are on the host's atoms. Only the nearest neighbours are listed, so longer bonds may be left out. In such a compound of Nb, HSE06's gap may be too wide as well as too narrow, and the levels' depths err with it. The edges' error also passes into the formation energies of charged states, and of those with a shallow or localised carrier.", "With two or more holes, this defect may have a lower structure than the search found, since two O atoms can then bond, and not every pair was tried. So the values that this is likeliest to change aren't given, and the others are for the structures that were found."]}, "run_times": {"this_property": ["Our DFT code, r²SCAN single point, 10 runs: from 4 s (12 atoms, 72 k-points) to 3.7 min (96 atoms, 1 k-point, spin-polarised) on 4 vCPUs, summing to 14 min.", "Our DFT code, HSE06 single point with band energies (12 atoms, 36 k-points, bands at 12 k-points): 70 s on 16 vCPUs (AMD EPYC).", "Our DFT code, r²SCAN single point with band energies, 2 runs (12 atoms, 128 k-points): 10 s (bands at 4 k-points) and 17 s (bands at 18 k-points) on 4 vCPUs.", "Our DFT code, r²SCAN DFPT Γ-point phonons, permittivity and Born charges with their ground state (12 atoms, 72 k-points, further k-points of its own for the field's response): 79 s on 4 vCPUs (Intel Xeon Platinum 8375C).", "pydefect, finite-size charge corrections, 70 runs: 2 to 7 s each on 4 vCPUs, summing to 3.4 min.", "Its runs, timed or not, include those on the perfect crystal, and any on an element, but not those behind its hull of competing phases."]}}